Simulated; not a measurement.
{"formula": "Sc2PdZn", "space_group": "P4/mmm", "property": "electric field gradients and quadrupole couplings", "method": {"name": "r²SCAN", "program": "our DFT code", "known_error": "In our tests on 74 crystals, 83 quadrupole couplings of various elements lay typically 10% from the measured ones, and within 25% four times in five, though small ones can be far off."}, "notes": ["The gradients are for atoms at rest. Vzz is the tensor's principal value of largest size. A coupling is the size of eQVzz/h, for the isotope's tabulated quadrupole moment Q (Stone, IAEA, INDC(NDS)-0833, 2021).", "The gradient at Pd is what is left of large parts that cancel. In our repeats of gradients over 0.3 × 10²¹ V/m² that passed our other checks, our DFT code's and VASP's sizes differed by over a quarter at 3 of 36 sites of Pd and 12 of 55 of Pt."], "caution": "Some of these results are doubtful; see the notes after them.", "values": {"sites": {"Sc": {"Vzz_1e21_V_per_m2": 1.01, "asymmetry": 0.32, "Vzz_axis": "at right angles to c", "isotope": "45Sc", "quadrupole_coupling_size_MHz": 5.36, "highest_NQR_line_MHz": 1.14}, "Pd": {"Vzz_1e21_V_per_m2": 3.31, "asymmetry": 0.0, "isotope": "105Pd", "quadrupole_coupling_size_MHz": 52.8, "highest_NQR_line_MHz": 15.8}, "Zn": {"Vzz_1e21_V_per_m2": -1.26, "asymmetry": 0.0, "isotope": "67Zn", "quadrupole_coupling_size_MHz": 3.72, "highest_NQR_line_MHz": 1.11}}}, "structure": {"cell": {"a": 4.666, "c": 3.33}, "sites": [["Sc", "2e", 0, 0.5, 0.5], ["Pd", "1a", 0, 0, 0], ["Zn", "1c", 0.5, 0.5, 0]], "relaxed_in": "r²SCAN", "starting_structure": "a calculated one from the Alexandria database"}, "ground_state": {"method": "r²SCAN", "program": "our DFT code", "energy_above_hull_meV_per_atom": 5, "magnetic_order": "none"}, "notes_on_the_results": {"notes": ["At Pd and Zn, a coarser mesh of k-points may change the gradient by up to a quarter, or by 0.04 × 10²¹ V/m² where it is small.", "The remaining notes are on the crystal's structure and ground state.", "Another structure of this formula, one from OQMD in space group P4/mmm too but with its atoms arranged differently, lies 5 meV per atom below the crystal."]}, "run_times": {"this_property": ["Our DFT code, r²SCAN single point with electric field gradients (4 atoms, 13,294 k-points): 24 s on 16 vCPUs (AMD EPYC).", "Our DFT code, r²SCAN single point with electric field gradients (4 atoms, 5,408 k-points): 24 s on 4 vCPUs (Intel Xeon).", "Together these used 8.0 vCPU-minutes."]}}